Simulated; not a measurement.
{"material": "amorphous HfSiO₄", "defect": "V in place of Hf", "method": "These results are calculated by density functional theory, in the hybrid HSE06 unless a key names another functional. The film is modelled by 6 periodic cells, with no surface, which were chosen from 8 for a low energy, a wide gap and few dangling bonds. First the learned potential PET-MAD-S 1.6 quenched them from the melt at about 70 K/ps, with springs to keep hot anions from pairing. r²SCAN then aged each by keeping whichever of over 100 local disturbances lowered it, and r²SCAN+rVV10 relaxed it to zero stress. Plain r²SCAN then relaxed its atoms once more. Each site is a random Hf atom of a cell. The film only relaxes about the defect, and isn't melted or annealed with it, so an impurity that was there during growth may be bonded otherwise. Our plane-wave PAW DFT code relaxed each charge at fixed volume and spin, first in r²SCAN (500 eV) from distorted starts and from the neighbouring charges' structures, and then in HSE06 (450 eV) from the best of those, at Γ. Spin–orbit coupling and zero-point motion are left out. Charged cells have Kumagai and Oba's correction, and vertical levels that of Gake et al., both in our own code, with the film's dielectric constants from perturbation theory in r²SCAN, at Γ in one to three of its cells.", "known_error": "In our tests, mostly on vacancies, H and main-group guests in oxides and nitrides, a site's thermodynamic level in HSE06 moved by 0.05 eV in VASP at the same structures (root mean square), by 0.2 in a cell four times as large, and by 0.2 with 60% more starts, which moved a mean of six sites by 0.1. Most hardly moved, and a few by 1 eV or more. Those starts moved HSE06's vertical levels by 0.4 eV, and formation energies in both HSE06 and r²SCAN by 0.2, apart from two sites in Si₃N₄. Where we compared them, HSE06's gaps of such cells lay from about 1.5 eV under measured ones (SiO₂ and AlN) to about 1 over (Nb₂O₅), so whether a level near an edge is in a real film's gap isn't settled.", "check_against_measurements": "In HSE06, eleven vertical levels in amorphous oxides were 0.9 eV from measured absorption, photoemission and detrapping energies (root mean square), which misses our bar of 0.6, though an absorption also has the attraction that these leave out. The error in a change was 1.2 eV, against 2.1 for predicting none. HSE06's thermodynamic levels in two silicate glasses failed against redox potentials in melts: under 80% of pairs were in order, and changes were worse than predicting none. A melt compensates each charge and these cells don't, and the errors follow the defect's charge, by about 1 eV for each unit.", "definitions": "A level is the Fermi level at which two relaxed charges are equal in energy, whatever barrier lies between them. A vertical level keeps the atoms of its first charge, and has no attraction between electron and hole. Each method's edges are its own highest filled and lowest empty levels of the same cell with nothing added. They can be tail states, and they and the film's own traps can lie on the miscoordinated atoms that a fast quench leaves. U is the level at which a charge gains an electron less that at which it loses one. It is given only at sites where every carrier is on or beside the defect, and the spin on the V changes in both steps with no bond between anions made or broken, so its mean needn't be the difference of the mean levels. A carrier counts as spread if under about half of it lies in a sphere of 15 atoms' volume. So small a cell can't hold a shallow, hydrogen-like state. A state with no unpaired electron is spin-restricted. Each method has its own state of each charge, which is the lowest that it found, except that one with a spread carrier has to be 0.7 eV lower to count, and one with a carrier trapped elsewhere 0.5 eV. Charges that weren't tried can be lower, as the film itself can trap further carriers. A bond is any contact within 0.45 Å of the covalent radii's sum that no third atom bridges at over 80°. Formation energies have the Fermi level at the method's own valence edge, and exchange atoms with bcc V and hcp Hf. They leave out what the glass itself gained, where undoing the defect shows a gain. If the V held all the change, its formal valence would be the charge plus 4. An atom's spin or share is that in its Voronoi cell.", "charges_tried": ["+1", "0", "−1", "−2"], "site": "2 of 6", "place_angstrom": [6.47, 8.53, 9.3], "bonds_of_the_Hf_that_was_there_in_r2scan": "O at 2.00, O at 2.09, O at 2.12, O at 2.15, O at 2.17, O at 2.24, O at 2.31 Å", "the_host_cells_atoms_by_number_of_bonds_in_r2scan": {"Hf": {"5": 3, "6": 8, "7": 5, "8": 2}, "O": {"2": 35, "3": 32, "4": 5}, "Si": {"4": 18}}, "structure_before_relaxing_made_from_the_r2scan_host": {"lattice_angstrom": [[11.216, -0.168, -0.146], [-0.168, 11.274, -0.493], [-0.139, -0.49, 11.715]], "positions_angstrom": {"Hf1": [1.93, 1.25, 8.39], "Hf2": [2.91, 9.06, 1.54], "Hf3": [10.09, 8.39, 4.92], "Hf4": [0.16, 4.84, 1.02], "Hf5": [9.53, 5.81, 10.0], "Hf6": [2.87, 10.13, 9.76], "Hf7": [6.29, 4.38, 2.33], "Hf8": [3.73, 6.86, 9.02], "Hf9": [10.75, 9.46, 1.72], "Hf10": [5.75, 0.67, 1.84], "Hf11": [1.45, 8.65, 7.02], "Hf12": [9.83, 2.53, 3.53], "Hf13": [9.43, 9.12, 8.58], "Hf14": [6.83, 5.53, 8.17], "Hf15": [1.08, 7.36, 10.75], "Hf16": [6.08, 7.21, 0.32], "Hf17": [0.97, 0.13, 5.03], "O18": [9.74, 5.62, 2.14], "O19": [7.27, 0.01, 6.18], "O20": [1.06, 9.47, 5.3], "O21": [1.35, 10.7, 2.19], "O22": [5.61, 6.73, 10.04], "O23": [9.31, 8.12, 2.23], "O24": [11.22, 6.27, -0.28], "O25": [7.49, 9.39, 7.6], "O26": [4.58, 8.04, 1.12], "O27": [2.6, 1.83, 1.89], "O28": [9.45, 2.21, 8.17], "O29": [4.78, 4.81, 3.42], "O30": [7.71, 4.03, 3.76], "O31": [6.89, 4.81, 6.34], "O32": [3.09, 2.79, 7.92], "O33": [0.94, 1.02, 6.74], "O34": [7.64, 3.45, 0.33], "O35": [2.51, 5.75, 4.5], "O36": [10.19, -0.3, 8.95], "O37": [7.93, 9.89, 9.94], "O38": [8.47, 1.25, 4.09], "O39": [7.17, 4.47, 9.86], "O40": [9.7, 3.88, 11.03], "O41": [3.83, 0.64, 9.33], "O42": [7.16, 6.43, 2.04], "O43": [5.62, 9.14, 5.75], "O44": [0.48, 1.97, 9.48], "O45": [6.55, 2.37, 5.43], "O46": [9.89, 2.95, 1.48], "O47": [4.76, 4.96, 8.35], "O48": [11.25, 4.01, 7.08], "O49": [0.69, 6.78, 6.68], "O50": [2.0, 0.77, -0.49], "O51": [8.05, 7.11, 8.97], "O52": [5.71, 2.35, 10.27], "O53": [11.26, 1.35, 3.76], "O54": [1.95, -0.84, 8.53], "O55": [7.51, 0.28, 1.08], "O56": [3.42, 7.96, 6.87], "O57": [9.55, 10.2, 0.39], "O58": [0.28, 7.05, 3.86], "O59": [8.51, 6.8, -0.02], "O60": [8.97, 4.82, 8.13], "O61": [2.76, 0.8, 4.42], "O62": [4.92, 6.66, 5.15], "O63": [4.0, 4.26, 5.93], "O64": [10.4, 7.92, 9.88], "O65": [4.52, 8.95, 9.31], "O66": [2.79, 6.28, 10.58], "O67": [2.41, 8.95, 11.32], "O68": [0.91, 8.43, 1.08], "O69": [9.02, 3.35, 5.86], "O70": [3.8, 10.9, 1.83], "O71": [0.2, 5.91, 9.16], "O72": [5.77, 7.29, 7.58], "O73": [6.1, 0.27, 3.76], "O74": [1.98, 8.13, 9.0], "O75": [10.45, 9.96, 3.64], "O76": [1.57, 5.7, 2.08], "O77": [9.32, 1.36, 10.7], "O78": [4.89, 0.57, -0.14], "O79": [2.42, 5.34, 7.86], "O80": [9.3, 6.49, 4.73], "O81": [10.82, 4.25, 3.93], "O82": [3.54, 2.85, -0.38], "O83": [6.97, 9.04, -0.13], "O84": [8.25, 8.99, 5.14], "O85": [5.72, 2.57, 1.97], "O86": [-0.79, 8.85, 7.06], "O87": [5.74, 5.06, 0.31], "O88": [2.63, 7.98, 3.17], "O89": [1.11, 3.29, 0.37], "Si90": [7.08, 0.92, 4.85], "Si91": [2.23, 2.15, 0.32], "Si92": [10.29, 5.73, 3.76], "Si93": [9.19, 3.06, 0.0], "Si94": [7.47, 3.69, 5.36], "Si95": [4.91, 7.8, 6.26], "Si96": [8.21, -0.95, 0.35], "Si97": [8.7, 6.79, 1.59], "Si98": [3.6, 4.21, 7.48], "Si99": [6.42, 3.61, 10.97], "Si100": [4.05, 5.35, 4.75], "Si101": [7.13, 9.71, 6.02], "Si102": [10.17, 1.27, 9.29], "Si103": [1.81, 6.64, 3.36], "Si104": [4.61, 1.87, -1.09], "Si105": [2.7, 0.56, 2.85], "Si106": [0.77, 5.55, 7.69], "Si107": [9.69, 3.58, 7.34], "V108": [6.47, 8.53, 9.3]}}, "gap_in_hse06_ev": 6.01, "gap_in_r2scan_ev": 4.84, "levels": [{"charges": "+1/0", "above_valence_edge_in_hse06_ev": 1.11, "below_conduction_edge_in_hse06_ev": 4.9, "above_valence_edge_in_r2scan_ev": 0.81}, {"charges": "0/−1", "above_valence_edge_in_hse06_ev": 2.63, "below_conduction_edge_in_hse06_ev": 3.38, "above_valence_edge_in_r2scan_ev": 2.15}, {"charges": "−1/−2", "above_valence_edge_in_hse06_ev": 4.34, "below_conduction_edge_in_hse06_ev": 1.67, "above_valence_edge_in_r2scan_ev": 3.55}], "vertical_levels": [{"from_charge": "+1", "to_charge": "0", "above_valence_edge_in_hse06_ev": 2.41, "below_conduction_edge_in_hse06_ev": 3.6}, {"from_charge": "0", "to_charge": "+1", "above_valence_edge_in_hse06_ev": -0.09, "below_conduction_edge_in_hse06_ev": 6.1, "notes_on_hse06": ["Here it lies within the valence band."]}, {"from_charge": "0", "to_charge": "−1", "above_valence_edge_in_hse06_ev": 4.38, "below_conduction_edge_in_hse06_ev": 1.63}, {"from_charge": "−1", "to_charge": "0", "above_valence_edge_in_hse06_ev": 1.24, "below_conduction_edge_in_hse06_ev": 4.77}, {"from_charge": "−1", "to_charge": "−2", "above_valence_edge_in_hse06_ev": 5.5, "below_conduction_edge_in_hse06_ev": 0.51}, {"from_charge": "−2", "to_charge": "−1", "above_valence_edge_in_hse06_ev": 3.19, "below_conduction_edge_in_hse06_ev": 2.82}], "u_by_charge_in_hse06_ev": {"0": 1.52, "−1": 1.7}, "states_in_hse06": [{"charge": "+1", "unpaired_electrons": 0, "lowest_of_the_charges_tried_at_fermi_levels": "below 1.11 eV", "formation_energy_in_r2scan_ev": 2.61, "correction_included_in_hse06_ev": -0.01, "bonds_of_the_added_V": "O at 1.61, O at 1.79, O at 1.86, O at 1.91, O at 1.99, O at 2.41 Å", "unpaired_electrons_tried_in_either_method": [0], "starts": {"HSE06": 1, "r²SCAN": 7}, "largest_force_ev_per_angstrom": 0.027, "relaxed_positions_of_atoms_that_moved_over_0.15_angstrom": {"Hf6": [2.87, 10.26, 9.9], "Hf13": [9.34, 8.9, 8.63], "O22": [5.59, 7.2, 10.05], "O25": [7.32, 9.39, 7.64], "O26": [4.47, 7.91, 1.23], "O36": [9.85, -0.44, 9.08], "O37": [7.54, 9.32, 10.12], "O44": [0.4, 1.71, 9.53], "O50": [2.0, 0.72, -0.3], "O51": [8.15, 7.07, 8.79], "O55": [7.43, 0.31, 0.92], "O65": [4.94, 9.45, 9.08], "O67": [2.65, 8.84, 11.28], "O74": [2.13, 8.08, 9.03], "O83": [7.02, 9.0, 0.72], "O84": [8.32, 9.03, 5.28], "Si96": [8.07, -1.1, 0.54], "Si102": [10.06, 1.14, 9.31], "V108": [6.32, 8.62, 9.01]}}, {"charge": "0", "unpaired_electrons": 1, "carriers": "on or beside the defect", "lowest_of_the_charges_tried_at_fermi_levels": "above 1.11 eV and below 2.63 eV", "formation_energy_in_r2scan_ev": 3.42, "bonds_of_the_added_V": "O at 1.66, O at 1.94, O at 1.95, O at 1.99, O at 2.01, O at 2.34 Å", "atoms_with_most_spin": [{"atom": "V108", "spin": 0.99}], "unpaired_electrons_tried_in_either_method": [1], "starts": {"HSE06": 1, "r²SCAN": 8}, "largest_force_ev_per_angstrom": 0.028, "relaxed_positions_of_atoms_that_moved_over_0.15_angstrom": {"Hf13": [9.3, 8.98, 8.65], "O22": [5.59, 7.02, 10.07], "O26": [4.48, 7.91, 1.2], "O36": [9.97, -0.41, 9.06], "O37": [7.66, 9.4, 10.08], "O44": [0.44, 1.79, 9.52], "O50": [2.02, 0.72, -0.35], "O51": [8.09, 7.07, 8.81], "O55": [7.47, 0.31, 0.93], "O65": [4.81, 9.28, 9.15], "O67": [2.61, 8.86, 11.29], "O83": [7.02, 9.01, 0.65], "Si96": [8.1, -1.1, 0.48], "V108": [6.29, 8.56, 8.99]}}, {"charge": "−1", "unpaired_electrons": 2, "carriers": "on or beside the defect", "lowest_of_the_charges_tried_at_fermi_levels": "above 2.63 eV and below 4.34 eV", "formation_energy_in_r2scan_ev": 5.56, "correction_included_in_hse06_ev": 0.34, "bonds_of_the_added_V": "O at 1.94, O at 1.98, O at 2.02, O at 2.02, O at 2.06, O at 2.17 Å", "atoms_with_most_spin": [{"atom": "V108", "spin": 1.83}], "unpaired_electrons_tried_in_either_method": [0, 2], "starts": {"HSE06": 1, "r²SCAN": 13}, "largest_force_ev_per_angstrom": 0.011, "relaxed_positions_of_atoms_that_moved_over_0.15_angstrom": {"Hf13": [9.29, 9.02, 8.66], "O22": [5.71, 6.86, 10.03], "O36": [10.0, -0.37, 9.03], "O37": [7.76, 9.49, 10.09], "O51": [8.08, 7.09, 8.82], "O83": [7.05, 9.01, 0.61], "Si96": [8.14, -1.07, 0.48], "V108": [6.41, 8.45, 9.0]}}, {"charge": "−2", "unpaired_electrons": 3, "carriers": "on or beside the defect", "lowest_of_the_charges_tried_at_fermi_levels": "above 4.34 eV", "formation_energy_in_r2scan_ev": 9.12, "correction_included_in_hse06_ev": 1.03, "bonds_of_the_added_V": "O at 2.09, O at 2.10, O at 2.10, O at 2.11, O at 2.11, O at 2.17 Å", "atoms_with_most_spin": [{"atom": "V108", "spin": 2.63}], "unpaired_electrons_tried_in_either_method": [1, 3], "starts": {"HSE06": 1, "r²SCAN": 13}, "largest_force_ev_per_angstrom": 0.026, "relaxed_positions_of_atoms_that_moved_over_0.15_angstrom": {"Hf13": [9.28, 9.04, 8.65], "O36": [10.09, -0.37, 9.04], "O37": [7.87, 9.53, 10.13], "O51": [8.14, 7.03, 8.82], "O72": [5.67, 7.19, 7.53], "O83": [7.09, 9.04, 0.62], "Si96": [8.19, -1.04, 0.5], "V108": [6.47, 8.4, 9.05]}}]}